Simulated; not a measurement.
{"material": "amorphous SiO₂/largely crystalline HfO₂ with an oxide layer of 75% Ga and 25% Nb", "family": "dipole layers between amorphous silica and largely crystalline hafnia", "design": {"dopant": "Nb", "codopant": "Ga", "share": 75}, "added_cations_1e14_per_cm2": {"Ga": 5.44, "Nb": 1.81}, "method": "Learned potentials made this structure. NEP89 quenched the two films, and PET-MAD relaxed them, and then, with every mass set to 25 u, melted the middle of the stack at 5000 K, held it at 3200 K for 4.5 ps, cooled it to 1400 K in 9 ps and then to 100 K, and relaxed it. r²SCAN at 500 eV (PAW, Γ point, dipole correction) then relaxed it for up to 12 steps, towards 0.12 eV/Å. Atoms tagged 0 stayed where the potentials put them, and those tagged 2 moved as one body. The undoped stacks' and crystalline oxides' values were calculated beforehand in the DFT code, with the same PAW files. A threshold shift is the vacuum step of a blank, which is the same stack with a layer of HfO₂, less this stack's.", "check_against_measurements": "This method missed its check: for six elements, differences between mean shifts were 0.32 V off, where 0.25 was allowed and predicting no change gives 0.44. That supports a large change's direction, and not its size. The other quantities are unchecked. No measured shift was compared for Ga. No measured shift was compared for Nb.", "limits": "There is no silicon channel, gate metal or fixed charge, and the layer was put at the interface by hand. The potentials have no explicit long-range electrostatics. PET-MAD's energies favour large dipoles more than r²SCAN's do, so it probably exaggerates differences between layers. The slab's free faces can set its gap. The melt's height is fixed by an assumed volume for each oxide, which the added thickness mostly repeats.", "note": "This is one small glass. Its step scatters from glass to glass by 0.6 to 1.2 V, depending on the layer, so only the mean of many is a prediction. A state's shares are as the DFT code divides it among the atoms, and another division would give other shares.", "zero_of_the_shifts": "The blank only adds HfO₂ to HfO₂, which should shift nothing, yet its vacuum step lies 0.26 ± 0.05 V from that of the stack with no layer, for an unknown cause. So the zero of these shifts is unsure by about that much, and those from the blank were mostly more negative than the measured ones.", "threshold_shift_of_all_cells_V": {"mean": 0.107, "standard_error": 0.062, "cells": 126, "mean_from_the_stack_with_no_layer": 0.369}, "r2SCAN": {"vacuum_step_hafnia_less_silica_eV": -1.996, "slab_gap_eV": 3.499, "highest_filled_state_shares": {"O": 0.95, "Si": 0.02, "Hf": 0.01, "Ga": 0.02, "Nb": 0.0}, "lowest_empty_state_shares": {"O": 0.31, "Si": 0.01, "Hf": 0.07, "Ga": 0.01, "Nb": 0.61}, "threshold_shift_V": 0.446, "largest_force_left_eV_per_angstrom": 1.904, "dopants": {"Ga": {"effective_coordination_number": 4.03, "oxygen_bond_angstrom": 1.859, "share_of_its_oxygens_on_Si": 0.3, "share_of_its_oxygens_on_Hf": 0.78}, "Nb": {"effective_coordination_number": 5.55, "oxygen_bond_angstrom": 1.974, "share_of_its_oxygens_on_Si": 0.18, "share_of_its_oxygens_on_Hf": 0.82}}, "Si_O_Si_bridges": 42, "oxygens_on_one_Si": 12, "O_O_bonds": 0}, "structure_from_the_learned_potentials": {"cell_angstrom": [10.5, 10.5, 29.0], "elements": "O O Si O O O O O O O Si O O O Si Si O O Si Si O O Si Si O O Si O Si Si O Si Si Si Si Si O Si Si O Si O Si O O O O O Si O O O O O O Si O O O O O O O Si O O Si O O O O O Hf O O Hf O O O O O Hf Hf Hf O Hf O O O O Hf O O O Hf O O Hf Hf O O O O O O O Hf O O O Hf Hf Hf O O O O O O O O Hf O O O Hf Hf Hf O Hf O Hf O O Hf O O O O Hf Hf Hf O O O Ga O Ga O O O O Ga O O O Ga O O O Ga Nb O O Ga Nb", "tags": "0101110100101101000010010111110001110000000001010000111101111101111110002112122122111122222122111122112112122111211221212211211212222112112212211111111111111111111111", "positions_angstrom": [[8.918, 8.432, 8.383], [3.124, 10.105, 12.458], [9.775, 1.052, 7.15], [7.45, 9.432, 10.124], [1.75, 8.224, 11.675], [5.466, 0.416, 10.943], [4.837, 8.443, 7.981], [8.509, 4.138, 11.446], [6.283, 1.078, 8.597], [0.777, 1.049, 6.562], [8.613, 2.753, 14.559], [5.702, 6.305, 5.553], [0.988, 0.019, 10.792], [4.931, 6.925, 9.998], [7.134, 6.383, 6.425], [2.274, 9.624, 11.112], [3.78, 4.45, 5.298], [2.109, 9.531, 5.437], [1.842, 8.138, 6.279], [5.511, 2.351, 7.951], [10.244, 7.104, 13.119], [2.535, 3.349, 7.252], [4.111, 5.93, 5.949], [7.862, 4.96, 10.205], [6.579, 3.515, 7.729], [3.773, 2.271, 12.779], [0.515, 1.306, 9.938], [3.636, 5.328, 11.503], [2.786, 9.341, 13.959], [8.494, 8.17, 9.901], [4.159, 5.885, 7.572], [8.142, 3.76, 7.451], [2.794, 3.078, 8.821], [8.807, 2.538, 11.521], [2.1, 4.936, 11.158], [0.366, 7.37, 11.661], [8.94, 2.442, 6.85], [2.239, 0.499, 6.135], [9.228, 8.556, 6.793], [8.087, 7.658, 6.023], [5.133, 6.892, 8.416], [8.111, 5.044, 6.426], [3.501, 2.99, 5.987], [4.367, 2.756, 9.02], [4.866, 2.257, 6.477], [10.314, 2.312, 10.968], [2.849, 6.98, 5.63], [6.239, 4.825, 10.509], [3.508, 9.333, 8.311], [3.264, 0.193, 7.417], [6.653, 6.576, 7.967], [2.259, 8.384, 7.848], [9.799, 8.286, 10.846], [3.578, 7.957, 13.969], [0.898, 6.016, 10.954], [5.105, 10.323, 15.242], [0.204, 7.961, 6.335], [2.221, 4.292, 9.682], [7.83, 1.573, 10.656], [5.616, 6.454, 12.628], [7.367, 7.353, 14.496], [5.809, 0.269, 13.862], [8.663, 4.085, 8.962], [6.788, 0.464, 10.072], [3.303, 9.596, 9.88], [8.104, 6.583, 10.169], [5.141, 5.854, 11.22], [1.885, 1.828, 9.286], [0.98, 1.543, 13.921], [9.102, 10.183, 6.54], [2.8, 1.732, 5.205], [9.939, 0.973, 8.769], [10.35, 8.023, 23.369], [5.078, 10.392, 20.135], [8.686, 5.169, 20.033], [6.849, 2.775, 23.371], [1.693, 7.964, 20.288], [1.602, 4.068, 23.743], [3.35, 1.3, 21.982], [5.377, 8.01, 19.263], [10.348, 9.274, 21.785], [3.35, 2.774, 23.369], [4.982, 1.206, 18.436], [8.834, 6.217, 18.221], [0.354, 9.912, 18.123], [9.222, 7.671, 14.695], [8.6, 1.629, 23.795], [3.35, 6.551, 21.983], [6.851, 6.55, 21.983], [8.598, 9.318, 23.743], [8.6, 5.438, 22.27], [8.261, 2.698, 19.706], [10.35, 6.552, 21.979], [1.598, 1.627, 23.793], [10.41, 8.86, 19.67], [4.719, 6.073, 16.103], [3.343, 10.325, 18.204], [10.207, 3.578, 19.656], [3.35, 8.024, 23.37], [5.099, 1.628, 23.795], [0.112, 7.099, 18.57], [9.534, 6.399, 16.225], [10.349, 1.301, 21.983], [5.07, 2.623, 19.988], [5.517, 8.859, 15.735], [5.1, 6.878, 23.795], [4.924, 6.343, 18.195], [6.849, 9.273, 21.787], [10.349, 4.025, 21.789], [6.973, 0.291, 18.379], [6.896, 9.254, 19.707], [6.654, 3.935, 19.523], [6.851, 8.023, 23.37], [1.671, 10.443, 20.158], [8.374, 8.0, 19.135], [5.095, 4.069, 23.744], [8.596, 4.07, 23.745], [3.219, 2.242, 18.18], [6.85, 1.301, 21.983], [9.217, 1.586, 15.544], [8.602, 6.877, 23.795], [5.1, 0.188, 22.27], [8.76, 10.326, 20.167], [10.204, 1.828, 18.476], [3.349, 4.024, 21.785], [3.273, 3.652, 19.684], [2.367, 2.963, 13.847], [1.598, 0.188, 22.268], [4.99, 5.236, 20.012], [5.099, 5.438, 22.271], [5.099, 9.318, 23.743], [8.598, 0.189, 22.27], [6.849, 4.023, 21.787], [3.165, 7.434, 18.302], [3.392, 9.006, 19.675], [1.598, 9.318, 23.741], [10.102, 4.51, 17.861], [6.856, 5.579, 18.139], [3.35, 9.272, 21.786], [10.35, 2.774, 23.371], [5.389, 7.217, 14.492], [1.599, 5.438, 22.271], [1.598, 6.878, 23.795], [1.582, 5.052, 20.096], [1.718, 4.58, 15.455], [4.752, 0.82, 12.492], [8.652, 2.123, 13.066], [1.759, 6.545, 19.073], [1.233, 9.366, 14.351], [1.513, 2.569, 19.853], [3.493, 10.412, 14.962], [5.36, 0.993, 16.363], [8.566, 1.109, 18.802], [9.614, 4.007, 14.659], [1.38, 1.08, 16.544], [9.425, 9.486, 15.355], [5.72, 2.783, 15.899], [3.349, 4.908, 18.048], [4.059, 3.358, 15.304], [6.017, 3.019, 17.757], [3.358, 4.767, 16.201], [0.238, 0.414, 15.226], [1.653, 4.057, 12.433], [7.125, 3.225, 14.945], [10.474, 4.767, 16.007], [1.574, 1.004, 18.472]]}, "structure_after_r2SCAN": {"cell_angstrom": [10.5, 10.5, 29.0], "elements": "O O Si O O O O O O O Si O O O Si Si O O Si Si O O Si Si O O Si O Si Si O Si Si Si Si Si O Si Si O Si O Si O O O O O Si O O O O O O Si O O O O O O O Si O O Si O O O O O Hf O O Hf O O O O O Hf Hf Hf O Hf O O O O Hf O O O Hf O O Hf Hf O O O O O O O Hf O O O Hf Hf Hf O O O O O O O O Hf O O O Hf Hf Hf O Hf O Hf O O Hf O O O O Hf Hf Hf O O O Ga O Ga O O O O Ga O O O Ga O O O Ga Nb O O Ga Nb", "tags": "0101110100101101000010010111110001110000000001010000111101111101111110002112122122111122222122111122112112122111211221212211211212222112112212211111111111111111111111", "positions_angstrom": [[8.918, 8.432, 8.383], [3.023, 10.185, 12.505], [9.775, 1.052, 7.15], [7.531, 9.458, 10.174], [1.91, 8.185, 11.499], [5.486, 0.412, 10.946], [4.837, 8.443, 7.981], [8.542, 4.11, 11.481], [6.283, 1.078, 8.597], [0.777, 1.049, 6.562], [9.058, 3.023, 14.543], [5.702, 6.305, 5.553], [0.994, 0.005, 10.777], [4.926, 6.922, 9.989], [7.134, 6.383, 6.425], [2.312, 9.657, 11.087], [3.78, 4.45, 5.298], [2.109, 9.531, 5.437], [1.842, 8.138, 6.279], [5.511, 2.351, 7.951], [10.568, 7.22, 13.086], [2.535, 3.349, 7.252], [4.111, 5.93, 5.949], [7.915, 4.946, 10.23], [6.579, 3.515, 7.729], [3.919, 2.212, 13.124], [0.53, 1.298, 9.922], [3.74, 5.302, 11.534], [2.803, 9.464, 14.066], [8.546, 8.163, 9.911], [4.159, 5.885, 7.572], [8.142, 3.76, 7.451], [2.794, 3.078, 8.821], [8.899, 2.523, 11.594], [2.203, 4.861, 11.198], [0.534, 7.344, 11.568], [8.94, 2.442, 6.85], [2.239, 0.499, 6.135], [9.228, 8.556, 6.793], [8.087, 7.658, 6.023], [5.133, 6.892, 8.416], [8.111, 5.044, 6.426], [3.501, 2.99, 5.987], [4.367, 2.756, 9.02], [4.866, 2.257, 6.477], [10.357, 2.331, 10.931], [2.849, 6.98, 5.63], [6.294, 4.824, 10.543], [3.508, 9.333, 8.311], [3.264, 0.193, 7.417], [6.653, 6.576, 7.967], [2.259, 8.384, 7.848], [9.898, 8.229, 10.809], [3.704, 8.156, 14.015], [0.988, 5.928, 10.978], [5.157, 10.57, 15.3], [0.204, 7.961, 6.335], [2.303, 4.299, 9.692], [7.832, 1.57, 10.805], [5.734, 6.644, 12.492], [7.751, 8.273, 13.886], [5.697, -0.265, 13.718], [8.663, 4.085, 8.962], [6.826, 0.486, 10.088], [3.362, 9.684, 9.875], [8.147, 6.574, 10.181], [5.206, 5.873, 11.192], [1.894, 1.828, 9.278], [1.09, 1.499, 13.92], [9.102, 10.183, 6.54], [2.8, 1.732, 5.205], [9.939, 0.973, 8.769], [10.917, 8.973, 22.764], [5.645, 11.348, 19.59], [9.259, 6.075, 19.508], [7.416, 3.725, 22.766], [2.212, 8.909, 19.643], [2.169, 5.019, 23.138], [3.916, 2.25, 21.376], [5.901, 8.956, 18.829], [10.915, 10.225, 21.18], [3.917, 3.724, 22.764], [5.572, 2.152, 17.984], [9.404, 7.116, 17.764], [1.068, 10.864, 17.25], [9.596, 8.397, 14.342], [9.167, 2.58, 23.19], [3.916, 7.501, 21.378], [7.418, 7.5, 21.378], [9.165, 10.268, 23.138], [9.167, 6.388, 21.665], [8.783, 3.646, 18.897], [10.918, 7.503, 21.374], [2.166, 2.578, 23.188], [11.005, 9.883, 19.022], [5.42, 6.626, 15.514], [3.892, 11.359, 17.723], [10.776, 4.449, 19.129], [3.917, 8.974, 22.765], [5.666, 2.578, 23.19], [0.683, 8.14, 17.817], [9.713, 6.936, 15.691], [10.916, 2.251, 21.378], [5.638, 3.615, 19.477], [5.702, 9.214, 16.051], [5.667, 7.828, 23.19], [5.468, 7.447, 17.467], [7.416, 10.224, 21.182], [10.916, 4.975, 21.184], [7.461, 1.173, 17.76], [7.482, 10.175, 19.114], [7.186, 4.891, 18.885], [7.418, 8.973, 22.765], [2.147, 11.391, 19.523], [8.987, 8.922, 18.655], [5.662, 5.019, 23.139], [9.163, 5.02, 23.14], [3.87, 3.303, 17.617], [7.417, 2.251, 21.378], [9.495, 2.091, 15.916], [9.169, 7.828, 23.19], [5.666, 1.138, 21.665], [9.324, 11.337, 19.486], [10.866, 2.654, 18.138], [3.916, 4.974, 21.18], [3.89, 4.754, 19.083], [2.465, 3.08, 14.05], [2.165, 1.138, 21.663], [5.489, 6.211, 19.351], [5.666, 6.388, 21.666], [5.666, 10.268, 23.138], [9.165, 1.139, 21.665], [7.416, 4.973, 21.182], [3.702, 8.48, 17.69], [3.937, 9.936, 19.111], [2.165, 10.269, 23.136], [10.766, 5.434, 17.419], [7.411, 6.584, 17.624], [3.917, 10.223, 21.181], [10.917, 3.724, 22.766], [5.802, 7.933, 14.012], [2.166, 6.389, 21.666], [2.165, 7.828, 23.19], [2.156, 6.071, 19.532], [2.143, 5.285, 14.992], [4.719, 0.77, 12.476], [9.022, 2.114, 13.183], [2.299, 7.474, 18.36], [1.262, 9.384, 14.575], [2.184, 3.583, 19.299], [3.518, 10.563, 15.08], [5.651, 1.551, 15.858], [9.088, 2.073, 17.906], [10.261, 4.096, 14.496], [1.969, 2.426, 16.025], [9.459, 10.1, 15.43], [6.048, 3.427, 15.38], [3.748, 6.025, 17.416], [4.376, 3.987, 14.963], [6.536, 3.845, 17.176], [3.828, 5.612, 15.585], [0.484, 0.713, 15.476], [1.826, 3.943, 12.439], [7.601, 3.722, 14.607], [10.903, 5.452, 15.518], [2.268, 2.15, 17.859]]}, "run_times": ["melt and quench of 2 cells with the learned potential PET-MAD, 64 runs (166 atoms): 2,062 to 4,913 s each on 4 vCPUs (AMD EPYC, Intel Xeon).", "r²SCAN relaxation, 128 runs (166 atoms): 105 to 1,262 s each on 16 vCPUs (AMD EPYC, Intel Xeon).", "HSE06 single point, 4 runs (166 atoms): 441 to 734 s each on 16 vCPUs (AMD EPYC)."]}